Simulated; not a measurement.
{"formula": "CaNi4Si6", "space_group": "I-42m", "property": "optical response and colour of a metal", "method": {"name": "r²SCAN", "program": "dft", "known_error": "In our tests on 21 metals, its reflectance near 633 nm missed the measured one by 4 percentage points in the median, but by 19 to 28 in copper, TiN and AuAl₂, and in an earlier test by 38 in VN."}, "notes": ["The spectrum is that of independent particles, without local fields or spin–orbit coupling. The free electrons' damping isn't calculated, but taken as 0.1 eV. The transitions between bands are smeared by 0.1 eV, and their lifetimes, which would smooth peaks and dips, are left out.", "A reflectance is a flat surface's at normal incidence, and the colour is that of its mirror reflection in daylight. They and ε are means over polarisations. The film is free-standing and has that mean ε, and the sunlight is AM1.5G. The sphere is far smaller than the wavelength, and a value for a range is a mean over photon energy. The dip is the lowest clear local minimum from 390 to 750 nm, and its place is only rough.", "The lowest plasmon is taken as the first energy at which ε₁ rises through zero with an ε₂ under 2, or under 5 if that zero is sharp. The strongest peak of energy loss can lie far higher. Over 8 eV ε₁ often grazes zero, so the plasmon can be many eV wide, and another zero could have counted. Its energy hasn't been tested against measurement."], "values": {"unscreened_plasma_energy_of_free_electrons_eV": 4.12, "least_unscreened_plasma_energy_over_polarisations_eV": 3.04, "polarisation_of_plasmon_and_onset": "across c", "lowest_plasmon_eV": 18.57, "interband_onset_eV": null, "reflectance_percent": {"450 nm": 55, "550 nm": 52, "633 nm": 42, "650 nm": 42}, "permittivity_at_633_nm": {"ε1": 9.7, "ε2": 14}, "dip_in_reflectance": {"wavelength_nm": 660, "reflectance_percent": 42}, "interband_ε2": {"0.5 eV": 40, "0.75 eV": 48, "1 eV": 34, "1.25 eV": 24, "1.5 eV": 17, "2 eV": 14, "3 eV": 20, "5 eV": 9.6}, "colour_CIELAB": {"L*": 76, "a*": -6, "b*": -5, "C*": 8}, "sunlight_absorbed_by_an_opaque_piece_percent": 44, "daylight_through_a_10_nm_film_percent": 21, "width_of_hyperbolic_range_eV": 0.0, "absorption_of_a_small_sphere_in_water_um2_per_um3": {"400 to 700 nm": 11, "700 to 1350 nm": 6.5}, "mean_interband_ε2_from_800_to_2500_nm": 33}, "structure": {"cell": {"a": 6.058, "c": 8.41}, "sites": [["Ca", "2a", 0, 0, 0], ["Ni", "8i", 0.1624, 0.1624, 0.3988], ["Si", "4c", 0, 0.5, 0], ["Si", "8i", 0.1994, 0.1994, 0.6793]], "relaxed_in": "r²SCAN", "starting_structure": "a guess, made by putting other elements into a known structure and scaling its cell"}, "ground_state": {"method": "r²SCAN", "program": "dft", "energy_above_hull_meV_per_atom": 143, "magnetic_order": "none"}, "notes_on_the_results": {"notes": ["The free electrons' plasma energy is 4.12 eV (4.6 across c and 3.0 along c). The plasmon is given for light polarised across c, where the crystal conducts best. That polarisation's ε₁ first rises through zero at 1.74 eV, but with an ε₂ of 14 that is too damped to count as a plasmon. The lowest zero that is sharp, or has little loss, is the plasmon at 18.57 eV.", "Up to 8 eV, the mean ε₂ of the transitions between bands has a local peak of 26 at 2.4 eV. For light polarised across c, the ε₂ of the transitions between bands is already over 1 at 0.3 eV, the lowest energy that is looked at, so no onset is given. A clear window, in which it stays under 1 just above the plasmon, is looked for only where the plasmon lies under 5 eV.", "Between 0.5 and 5 eV, a small sphere of it in water absorbs with its most prominent peak at 1.74 eV, where its cross-section for each volume is 11 μm² per μm³ and ε is 0.14 + 14i for the polarisation that absorbs most. By 5 eV that cross-section has risen further, to 55. The sphere's plasmon needs ε₁ near −3.5 and a small ε₂.", "From 0.47 eV to 1.00 eV, ε₁ is negative for one polarisation and positive for another, and that is the widest of several such stretches. But to count as hyperbolic it has to be larger in size than ε₂ in both, and no such range is 0.05 eV wide. Within that stretch it comes nearest at 0.58 eV, where ε is −33 + 57i across c and 20 + 37i along c."]}, "run_times": {"this_property": ["r²SCAN single point with independent-particle optics (11 atoms, 7×7×7 k-mesh, 127 bands, k·p interpolation between the k-points): 70 s on 4 vCPUs (AMD EPYC)."]}}